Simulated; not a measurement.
{"formula": "Hf7Co2Bi2", "space_group": "Imm2", "property": "plasma frequency and Fermi velocity", "method": {"name": "r²SCAN", "program": "The DFT code and BoltzTraP2 26.3.1", "known_error": "In our tests on 28 metals, its plasma frequencies missed the measured ones by 13% in the median and were mostly too high, most of all in the magnets Fe and FeSn, at 1.7 and 2.6 times the measured."}, "notes": ["BoltzTraP2 interpolated the bands from 405 irreducible k-points. The sums over the Fermi surface are at 300 K, without spin–orbit coupling. The plasma frequency is Drude's, unscreened. All electrons are taken to have one mean free path λ, which isn't calculated. Correlations that make electrons heavier are left out.", "The remaining notes are on the crystal's structure and ground state.", "r²SCAN puts the magnetic metals Cr, Fe and Co too low in energy beside many of their compounds, so one that has been made can seem unstable, most of all where that element is among its competing phases."], "caution": "Some of these results are doubtful; see the notes after them.", "structure": {"cell": {"a": 3.47, "b": 14.738, "c": 9.009}, "sites": [["Hf", "2a", 0, 0, 0], ["Hf", "4d", 0, 0.1448, 0.4327], ["Hf", "4d", 0, 0.3193, 0.6358], ["Hf", "4d", 0, 0.3421, 0.277], ["Co", "4d", 0, 0.233, 0.948], ["Bi", "2a", 0, 0, 0.6675], ["Bi", "2b", 0, 0.5, 0.7825]], "relaxed_in": "r²SCAN", "starting_structure": "a calculated one from the Alexandria database"}, "values": {"plasma_frequency_eV": 3.62, "rms_fermi_velocity_1e5_m_per_s": 3.76, "resistivity_times_mean_free_path_1e-16_ohm_m2": 14.7, "lowest_plasma_frequency_eV": 1.42, "highest_plasma_frequency_eV": 5.86, "resistivity_times_mean_free_path_along_best_axis_1e-16_ohm_m2": 5.81, "resistivity_times_mean_free_path_along_worst_axis_1e-16_ohm_m2": 76.2}, "ground_state": {"method": "r²SCAN", "program": "dft", "energy_above_hull_meV_per_atom": 71, "magnetic_order": "none"}, "notes_on_the_results": {"notes": ["The plasma frequency is 5.86 eV along a, 1.72 along b and 1.42 along c, with a root mean square of 3.62. On their own k-mesh, these sums have 0.74 states per eV and atom at the Fermi level.", "The resistivity times λ is 5.81 × 10⁻¹⁶ Ω m² along a, 53.4 along b and 76.2 along c, with a harmonic mean of 14.7.", "Its free electrons move almost only along one direction. Such a metal often opens a gap by a Peierls distortion, which needs a larger cell or less symmetry than the relaxation allows."]}, "run_times": {"this_property": ["r²SCAN single point with band energies, 5 runs (11 atoms, 216 k-points): from 26 s (bands at 66 k-points) to 2.2 min (bands at 405 k-points) on 16 vCPUs (Intel Xeon), summing to 6.7 min.", "BoltzTraP2, band interpolation and Boltzmann transport, 3 runs (11 atoms, 10 bands): from 3 s (66 irreducible k-points) to 3 s (405 irreducible k-points) on 4 vCPUs (AMD EPYC), summing to 9 s.", "Together these used 1.8 vCPU-hours."]}}